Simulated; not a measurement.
{"formula": "NdAuPb", "space_group": "P6_3/mmc", "property": "plasma frequency and Fermi velocity", "method": {"name": "r²SCAN", "program": "Our DFT code and BoltzTraP2 26.3.1", "known_error": "In our tests on 28 metals, its plasma frequencies missed the measured ones by 13% in the median and were mostly too high, most of all in the magnets Fe and FeSn, at 1.7 and 2.6 times the measured."}, "notes": ["BoltzTraP2 interpolated the bands from 1680 irreducible k-points. The sums over the Fermi surface are at 300 K, without spin–orbit coupling. The plasma frequency is Drude's, unscreened. All electrons are taken to have one mean free path λ, which isn't calculated. Correlations that make electrons heavier are left out.", "The remaining notes are on the crystal's structure and ground state.", "A real form can lie above another if it is made at high pressure or temperature. DFT can also misrank two forms, as r²SCAN puts rutile above anatase, and hcp Co above bcc.", "Nd is calculated as trivalent, with its 4f electrons held in the core, so their moment and levels are left out. Its PAW file is pslibrary's, regenerated with an added f projector that was set by agreement with VASP.", "The ground state's values with spin–orbit coupling are our DFT code's without it, plus the changes that VASP finds in r²SCAN, since our DFT code can't add it with our PAW files that hold 4f electrons in the core."], "values": {"plasma_frequency_eV": 2.62, "rms_fermi_velocity_1e5_m_per_s": 4.29, "resistivity_times_mean_free_path_1e-16_ohm_m2": 35.8, "lowest_plasma_frequency_eV": 1.74, "highest_plasma_frequency_eV": 2.96, "resistivity_times_mean_free_path_along_best_axis_1e-16_ohm_m2": 30.3, "resistivity_times_mean_free_path_along_worst_axis_1e-16_ohm_m2": 56.6}, "structure": {"cell": {"a": 4.809, "c": 7.895}, "sites": [["Nd", "2a", 0, 0, 0], ["Au", "2c", "1/3", "2/3", 0.25], ["Pb", "2d", "1/3", "2/3", 0.75]], "relaxed_in": "r²SCAN", "starting_structure": "a calculated one from the Materials Project"}, "ground_state": {"method": "r²SCAN", "program": "our DFT code", "energy_above_hull_meV_per_atom": 150, "magnetic_order_without_4f_moments": "none"}, "notes_on_the_results": {"notes": ["The plasma frequency is 2.96 eV in the ab plane and 1.74 along c, with a root mean square of 2.62. On their own k-mesh, these sums have 0.38 states per eV and atom at the Fermi level.", "The resistivity times λ is 30.3 × 10⁻¹⁶ Ω m² in the ab plane and 56.6 along c, with a harmonic mean of 35.8.", "The remaining notes are on the crystal's structure and ground state.", "The crystal lies 150 meV per atom above another structure of this formula, one built by analogy with a form of GdAuPb, in space group F-43m."]}, "run_times": {"this_property": ["Our DFT code, r²SCAN single point with band energies, 2 runs (6 atoms, 320 k-points): 13 s (bands at 56 k-points) and 18 s (bands at 120 k-points) on 4 vCPUs (AMD EPYC).", "Our DFT code, r²SCAN single point with band energies, 8 runs (6 atoms, 320 k-points): from 9 s (bands at 280 k-points) to 17 s (bands at 840 k-points) on 16 vCPUs (AMD EPYC), summing to 1.7 min.", "BoltzTraP2, band interpolation and Boltzmann transport, 5 runs (6 atoms, 6 bands): from 5 s (56 irreducible k-points) to 25 s (1,680 irreducible k-points) on 4 vCPUs (Intel Xeon), summing to 48 s.", "Together these used 32 vCPU-minutes."]}}